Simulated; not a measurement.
{"formula": "Gd3GaO6", "space_group": "Cmc2_1", "property": "surface energy and band edges", "of": {"face": "(0 1 0)", "termination": "2 O, with O at 0.29 Å and 3 Gd at 1.01 Å beneath it as cut"}, "method": {"name": "r²SCAN on a slab, with HSE06 for the band edges that are marked so", "program": "dft", "known_error": "Magnets with a gap are untested, and on ten faces of other crystals ionisation energies were on average 0.8 eV too low in r²SCAN and 0.4 eV off in HSE06, and up to 1.7 and 1.1 too low."}, "notes": ["The slab was started in the crystal's magnetic order, and no other was tried at the face.", "The band edges are the crystal's own, and leave out the face's states in the gap.", "The moments are sizes, for each element's outermost atoms, however deep those lie. Each is within a sphere whose radius is about 0.4 of its atom's shortest bond, so a change in that bond at the face changes the value by that alone.", "The cut breaks 24.4 Gd–O (2.27 to 2.56 Å) bonds per nm², for the two new faces together.", "The slab's atoms weren't shaken in DFT, so any distortion that orders the orbitals at the face may have been missed. In our tests with a U on six faces whose ions have a choice of orbitals, shaking lowered two surface energies, by 12 and 23%.", "The slab is bare and stoichiometric. A learned potential (PET-OMat, with Tb for Gd) chose its cut and starting positions, from which r²SCAN relaxed it, with its middle held. A reconstruction may have been missed.", "The remaining notes are on the crystal's structure and ground state.", "The gap in r²SCAN is typically 20 to 30% too narrow, by our tests.", "r²SCAN can choose the wrong magnetic order, or give one to a crystal that really has none."], "caution": "Some of these results are doubtful; see the notes after them.", "structure": {"cell": {"a": 8.984, "b": 11.264, "c": 5.477}, "sites": [["Gd", "4a", 0, 0.1032, 0], ["Gd", "8b", 0.193, 0.3944, 0.0452], ["Ga", "4a", 0, 0.3074, 0.5777], ["O", "4a", 0, 0.2846, 0.2456], ["O", "4a", 0, 0.4594, 0.7142], ["O", "8b", 0.1563, 0.2375, 0.7508], ["O", "8b", 0.16, 0.0152, 0.2741]], "relaxed_in": "r²SCAN", "starting_structure": "a measured one from the Crystallography Open Database", "slab": {"atoms": 120, "thickness_A": 16.9, "surface_cell": {"a": 8.98, "b": 10.95, "gamma": 90.0}}}, "values": {"surface_energy_J_per_m2": 1.68, "ionisation_energy_eV": 6.04, "electron_affinity_eV": 1.9, "ionisation_energy_hse06_eV": 6.79, "electron_affinity_hse06_eV": 1.5, "gap_at_face_eV": 3.28, "filled_surface_states_above_valence_top_eV": 0.53, "empty_surface_states_below_conduction_bottom_eV": 0.33, "tensile_surface_stress_averaged_over_directions_N_per_m": 1.9, "outer_atoms_move_out_from_slab_middle_A": {"O": -0.42}, "moment_within_spheres_of_topmost_atoms_μB": {"Gd": 6.79}, "their_moment_within_spheres_in_the_crystal_μB": {"Gd": 6.85}}, "ground_state": {"method": "r²SCAN", "program": "dft", "energy_above_hull_meV_per_atom": 0, "magnetic_order": "antiferromagnetic", "kind_of_order_is_decided_in_this_method": false}, "notes_on_the_results": {"notes": ["Relaxing doubles the face's cell.", "It moves O atoms by up to 1.3 Å, so the values are of a face that has rearranged, and may no longer end as it was cut.", "Another cut of this face gives 1.75 J/m².", "The remaining notes are on the crystal's structure and ground state.", "The magnetic order is undecided, since the lowest states are too close to rank with confidence."]}, "run_times": {"this_property": ["The learned potential PET-OMat, first guess at the structure, which DFT may not use (20 atoms): 13 s on 4 vCPUs (AMD EPYC).", "The learned potential PET-OMat, screening and relaxations of candidate slabs, 5 runs: from 56 s (at most 96 atoms, 1 face) to 5.7 min (at most 96 atoms, 12 faces) on 16 vCPUs, summing to 13 min.", "r²SCAN relaxation in a fixed cell, 6 runs (spin-polarised, cell with vacuum): from 3.5 min (40 atoms, 6 k-points, 7 steps) to 2.2 h (120 atoms, 4 k-points, 7 steps) on 16 vCPUs (AMD EPYC), summing to 3.3 h.", "r²SCAN single point, 18 runs (spin-polarised): from 34 s (20 atoms, 60 k-points) to 84 min (120 atoms, 6 k-points, cell with vacuum) on 16 vCPUs, summing to 3.4 h.", "r²SCAN single point (120 atoms, 40 k-points, spin-polarised, cell with vacuum): 5.5 h on 32 vCPUs (Intel Xeon).", "r²SCAN single point with band energies, 3 runs (spin-polarised, cell with vacuum): from 13 min (60 atoms, 12 k-points, bands at 22 k-points) to 84 min (120 atoms, 6 k-points, bands at 17 k-points) on 16 vCPUs (AMD EPYC), summing to 2.1 h.", "r²SCAN single point with band energies (20 atoms, 36 k-points, bands at 1 k-point, spin-polarised): 80 s on 4 vCPUs (AMD EPYC).", "HSE06 single point with band energies (20 atoms, 36 k-points, bands at 2 k-points, spin-polarised): 5.6 min on 16 vCPUs (AMD EPYC).", "HSE06 single point, 2 runs (40 atoms, 6 k-points, spin-polarised, cell with vacuum): 34 to 38 min each on 16 vCPUs.", "HSE06 single point (80 atoms, 4 k-points, spin-polarised, cell with vacuum): 3.1 h on 32 vCPUs (Intel Xeon).", "r²SCAN single point, with its SCF unconverged (120 atoms, 6 k-points, spin-polarised, cell with vacuum): 4.0 h on 16 vCPUs (AMD EPYC).", "r²SCAN single point, out of memory (120 atoms, 6 k-points, spin-polarised, cell with vacuum): 2 s on 32 vCPUs (AMD EPYC).", "Together these used 503 vCPU-hours.", "These runs were for 6 cuts of its faces together."]}}